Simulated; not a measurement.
{"formula": "Sr2GdMoO6", "space_group": "P2_1/c", "property": "magnetic ground state among collinear orders", "method": {"name": "r²SCAN+U (U = 2.7 eV on Mo)", "program": "dft", "known_error": "On oxides and halides with a U in our tests, it told rightly whether a magnet has a net moment or is an antiferromagnet in 158 of 184, missed measured ordered moments by 0.3 μB on average, and gave an order to 10 of 11 that really have none. Its competing phases and elements may have used one too. Put on one zero, their energies agreed within 0.13 meV per atom in nine of ten, but about one magnetic run in fifty ended in another state."}, "notes": ["The moments are spins alone, and a site's is that within a sphere whose radius is about 0.4 of its atom's shortest bond. That holds only a third to three quarters of a 4d or 5d ion's spin.", "A label such as O1 counts that element's sites, in the structure's order.", "The gap in r²SCAN+U may be too narrow, but a U on Mo or W can also open a gap in a crystal that is really a metal."], "caution": "Some of these results are doubtful; see the notes after them.", "values": {"magnetic_order": "antiferromagnetic", "kind_of_order_is_decided_in_this_method": true, "net_moment_μB_per_formula_unit": 0.0, "site_moments_μB": {"Gd": [6.83, -6.83], "Mo": [0.52, -0.52], "O1": [0.02, -0.02], "O2": [0.03, -0.03]}, "list_of_orders": [{"order": "the ground state's order (spins opposed in half of the Mo–Mo pairs at 5.82 Å, 2/3 at 5.85 Å and half of the Gd–Mo pairs at 4.08 Å)", "energy_meV_per_magnetic_atom": -4.8}, {"order": "spins opposed in half of the Mo–Mo pairs at 5.82 Å, 1/3 at 5.85 Å and none of the Gd–Mo pairs at 4.08 Å", "energy_meV_per_magnetic_atom": -4.5}, {"order": "spins opposed in half of the Mo–Mo pairs at 5.82 Å, 1/3 at 5.85 Å and half of the Gd–Mo pairs at 4.08 Å", "energy_meV_per_magnetic_atom": -3.8}, {"order": "spins opposed in all of the Mo–Mo pairs at 5.82 Å, 2/3 at 5.85 Å and none of the Gd–Mo pairs at 4.08 Å", "energy_meV_per_magnetic_atom": -3.4}, {"order": "Gd opposed to Mo (spins opposed in none of the Mo–Mo pairs at 5.82 Å, none at 5.85 Å and all of the Gd–Mo pairs at 4.08 Å)", "energy_meV_per_magnetic_atom": -2.8}, {"order": "parallel spins", "energy_meV_per_magnetic_atom": 0}]}, "structure": {"cell": {"a": 5.849, "b": 5.948, "c": 10.002, "beta": 125.39}, "sites": [["Sr", "4e", 0.2657, 0.0386, 0.7504], ["Gd", "2a", 0, 0, 0], ["Mo", "2d", 0.5, 0, 0.5], ["O", "4e", 0.1866, 0.023, 0.2744], ["O", "4e", 0.2761, 0.7022, 0.0453], ["O", "4e", 0.3518, 0.2299, 0.0508]], "relaxed_in": "r²SCAN+U (U = 2.7 eV on Mo)", "starting_structure": "a calculated one from the Materials Project"}, "ground_state": {"method": "r²SCAN+U", "program": "dft", "energy_above_hull_meV_per_atom": 10}, "notes_on_the_results": {"notes": ["By their coarse meshes of k-points, the list's energies can be several meV off.", "Mo spins are opposed in half of the Mo–Mo pairs at 5.82 Å and in 2/3 at 5.85 Å. Gd spins are opposed in half of the Gd–Gd pairs at 5.82 Å and in 2/3 at 5.85 Å.", "This is the lowest state found from 19 collinear starts. The list's distances and energies, per Gd or Mo atom, are from rougher runs with fewer k-points, on the structure relaxed from parallel spins. With the full k-points, and relaxed only where that promised a gain, this state lies 4.9 meV per Gd or Mo atom below parallel spins. Relaxing this order promised next to no gain, so its structure is the one to which the parallel start relaxed. The list leaves out further states, from −3.1 up.", "The electrons with a U may settle in several states, and this is the lowest that a search found in this cell."]}}